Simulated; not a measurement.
{"property": "adsorption energy", "adsorbate": "SiMe3(OEt)", "adsorbate_name": "ethoxytrimethylsilane", "adsorbate_formula": "C5H14OSi", "surface": "amorphous SiO₂ with 4.1 OH per nm²", "series": ["Adsorption of trimethylsilyl compounds, Me3SiX, on amorphous SiO₂ with 4.1 OH per nm², changing the group X", "Adsorption of SiMe3(OEt) on hydroxylated amorphous oxides, changing the oxide", "Adsorption of SiMe3(OEt) on the metals, nitrides and oxides that meet in selective deposition, changing the surface", "Adsorption of SiMe3(OEt) on amorphous SiO₂, changing how the surface is ended"], "definition": "The energy of the slab with one adsorbate, less those of the relaxed clean slab and the free adsorbate, so that a negative one means binding. It has no zero-point, thermal or spin–orbit term.", "method": "Plane-wave PAW DFT in our DFT code, with a dipole correction and Gaussian smearing of 0.01 eV, extrapolated to none. r²SCAN+rVV10 relaxed the slabs at a cutoff of 570 eV with the Γ point. rev-vdW-DF2, RPBE-D3, HSE06-D3 and ωB97M-V are self-consistent single points on those structures, at 510 eV (570 for ωB97M-V). D3 is the dftd3 library's, with zero damping for RPBE and Becke–Johnson damping for HSE06. VASP 6.6.1 repeated the main single points at 600 eV, from two starts of the spins and with a free moment. The free adsorbate is in a box, at Γ, relaxed from a conformer that the learned potential OrbMol chose. Our DFT code's cutoffs are the middle of a smooth edge, and its single points have its search for lower electronic states. The slab's runs have no spin, and that with the adsorbate was tested for a magnetic state.", "slab": "The slab was cut from a glass that the learned potential PET-MAD-S 1.6 quenched from the melt, and that r²SCAN+rVV10 relaxed to zero stress. Its lower part is held, and the cut bonds there are capped with H or OH. That potential chose which silanols to condense, and annealed the top, and r²SCAN+rVV10 then chose among several forms. Its cell has 60 O, 29 Si and 12 H, and one adsorbate on one side, which is 0.69 per nm².", "search": "The learned potential PET-MAD with D3 and another learned potential proposed poses from 240 starts and 48 further moves. DFT took a few steps in 10 trials, and went on to relax 5. The search was for the whole molecule, and didn't look for its reactions, whose products may lie much lower. Starts were put in contact, so a barrier may lie between the gas and a structure here.", "known_errors": "Against 14 measured energies of small molecules on hydroxylated silica, r²SCAN+rVV10 failed our check. It missed them by 0.51 eV on average (95% of their mean), mostly binding too strongly, and changes between like cases by 0.30 eV (326%). The other methods' errors in the energies were 83% in rev-vdW-DF2, 78% in RPBE-D3, 101% in HSE06-D3 and 93% in ωB97M-V. All but one of those cases set a powder against the best site of a small patch of glass, which has deep hollows and strained Si. They leave out additions across a Si–O bond, by a rule made after the first results. On quartz, the one crystal, r²SCAN+rVV10's error was 5%. None of those adsorbates had Si. In 76 adsorptions of molecules on silicon and, less often, its oxide and nitride, mostly weak ones, the mean differences from our values corrected to CCSD(T) were 8% (0.05 eV) for r²SCAN+rVV10, 10% for rev-vdW-DF2, 12% for ωB97M-V, 15% for RPBE-D3 and 17% for HSE06-D3. In 70 random cases, two searches that were at least as thorough as this one differed by over 0.05 eV in five (by up to 1.2 eV, or about 50%), and in a sixth only one of them found a minimum with the molecule whole. So a lower structure is missed in a few per cent or more. In 25 cases, 1.3 to 2 times the area moved the energy by 0.02 eV on average (1%), and 0.19 at most. In 27 cases on nine crystalline faces, a slab half as thick again moved it by 0.01 eV on average (1%) and 0.08 at most, but on rutile TiO₂(110) the thickness moved it by up to 0.3 eV (12%). ", "notes": ["This is one patch of 1.5 nm² of one glass, whose sites differ from each other and from other patches'. It has strained small rings, and hollows about 5 Å deep.", "The energies here count from a higher, metastable form."], "adsorption_energy_eV": {"r²SCAN+rVV10": -1.01, "rev-vdW-DF2": -0.97, "RPBE-D3": -1.02, "HSE06-D3": -1.13, "ωB97M-V": -1.07, "r²SCAN+rVV10 in VASP": -1.03}, "agreement": "The 5 functionals agree on the sign. They span 0.16 eV, or 16% of r²SCAN+rVV10's value.", "log10_of_the_desorption_rate_per_s": {"about": "Only an estimate, which takes the binding energy for the barrier. Its prefactor of 1e16 per second is assumed, and could be off by two or three powers of ten. Each 0.1 eV of error in the energy is about another, and r²SCAN+rVV10 mostly binds too strongly, so the true rate is probably higher, and may lie outside the range. A reaction may come first.", "150 °C": {"r²SCAN+rVV10": 4, "range_over_the_functionals": [3, 4]}, "300 °C": {"r²SCAN+rVV10": 7, "range_over_the_functionals": [6, 7]}}, "in_r²SCAN+rVV10": {"geometry": {"about": "A bond here is a distance within 0.4 Å of the sum of two covalent radii, or 0.3 Å with H.", "binding": "No atom of it is within bonding distance of the surface. It accepts 1 hydrogen bond.", "hydrogen_bonds_ang": [{"surface O–H···O": 1.72}], "height_of_its_lowest_C_over_the_outermost_O_ang": -1.12, "its_most_changed_bonds_free_and_adsorbed_ang": {"Si–O": [[1.654, 1.69]], "C–O": [[1.419, 1.44]]}, "largest_move_in_the_slab_but_for_H_ang": {"O": 0.23}, "shortest_distance_to_its_periodic_images_ang": 6.55}, "parts_of_the_energy_eV": {"straining_the_slab": 0.1, "straining_the_adsorbate": 0.09, "joining_the_two_in_those_shapes": -1.2}, "rVV10's_term_within_the_whole_eV": -0.46, "bader_charges_e": {"net_on_the_adsorbate's_atoms": 0.05, "at_its_closest_bonds_before_and_after": {"surface H (which had bonds to 1 O)": [0.63, 0.66], "adsorbate O (which had bonds to 1 C and 1 Si)": [-1.42, -1.41]}}, "dipole_of_the_free_adsorbate_debye": 0.93, "shift_of_the_vacuum_level_on_adsorption_eV": -0.25, "other_relaxed_structures": [{"binding": "No atom of it is within bonding distance of the surface, and it has no ordinary hydrogen bond.", "energy_from_the_same_zero_eV": -0.74}], "structure": {"about": "In Å, from the slab's nearest atom, with z along the outward normal.", "cell_ang": [[12.048, 0.0, 0.0], [-0.184, 12.041, 0.0], [0.0, 0.0, 35.0]], "adsorbate": ["Si 2.90 -1.11 0.11", "C 3.78 -1.60 1.67", "H 4.55 -2.34 1.41", "H 4.30 -0.77 2.15", "H 3.11 -2.05 2.39", "C 4.11 -0.36 -1.10", "H 4.73 0.41 -0.64", "H 3.61 0.08 -1.97", "H 4.78 -1.14 -1.47", "C 2.01 -2.56 -0.63", "H 1.24 -2.26 -1.34", "H 2.71 -3.22 -1.15", "H 1.53 -3.16 0.15", "C 2.92 1.95 1.24", "C 1.79 0.98 1.51", "O 1.65 -0.03 0.48", "H 3.90 1.48 1.34", "H 2.85 2.37 0.24", "H 2.87 2.77 1.96", "H 1.93 0.48 2.47", "H 0.84 1.51 1.54"], "nearest_atoms_of_the_slab": ["H 0.00 0.00 0.00", "H -0.98 -3.54 0.19", "O 1.56 -0.47 -3.52", "O 2.16 4.46 -1.29", "O -0.90 0.26 -0.31", "O 0.04 2.74 -0.74", "O 1.84 2.14 -2.46", "O 6.99 -2.29 -2.64", "O -0.95 -4.33 -0.36", "O 1.84 -3.13 -3.96", "O 2.83 -5.46 -2.90", "O 7.01 2.23 -0.75", "Si 1.05 3.42 -1.81", "O 7.13 -2.29 0.02", "H 7.44 -1.37 -0.08", "Si 1.05 1.08 -3.42", "O -1.45 -3.23 -2.74", "Si 1.17 -1.73 -4.50", "Si 7.25 -3.20 -1.29", "O 4.01 1.97 -4.58", "Si -0.94 1.54 -1.30", "Si 1.89 -4.76 -4.02", "O 6.10 -4.33 -1.21", "H 6.89 3.17 -0.98", "O 8.33 -0.03 -0.57", "Si 8.16 1.34 -1.43", "O -0.45 -1.78 -4.60", "O 4.63 -6.42 -1.22"]}}, "orbital_levels_from_the_vacuum_eV": {"about": "A thin slab's edges differ from a thick crystal's, and may be those of either face. An empty level within 1.2 eV of the vacuum is left out.", "r²SCAN+rVV10": {"clean_slab_over_the_whole_zone": {"highest_filled": -8.15, "lowest_empty": -1.94}, "free_adsorbate": {"highest_filled": -6.39}, "with_the_adsorbate_on_the_mesh": {"highest_filled": -6.86, "lowest_empty": -1.67, "shares_of_those_on_the_adsorbate": [0.98, 0.06]}}, "HSE06": {"clean_slab_over_the_whole_zone": {"highest_filled": -9.09, "lowest_empty": -1.75}, "free_adsorbate": {"highest_filled": -7.18}, "with_the_adsorbate_on_the_mesh": {"highest_filled": -7.57, "lowest_empty": -1.44, "shares_of_those_on_the_adsorbate": [0.98, 0.06]}}}, "runs_below": "They are those on the slab with its adsorbate, and any that ran out of memory. The references' had like inputs, and are left out with their warnings. The first steps were stopped after six on purpose, which our DFT code can call a failure.", "run_times": ["run in our DFT code that needed more memory, 4 runs: 29 to 107 s each on 8 vCPUs (AMD EPYC).", "relaxations with a learned potential, and not DFT (122 atoms): 30 s on one shared H100.", "search for poses with the learned potential PET-MAD-S 1.6.0 and D3 (122 atoms): 1,533 s on 16 vCPUs (AMD EPYC).", "r²SCAN+rVV10 first steps from several poses in our DFT code, 3 runs (122 atoms): 228 to 413 s each on 8 vCPUs (AMD EPYC).", "r²SCAN+rVV10 relaxation in our DFT code, 5 runs (122 atoms): 46 to 343 s each on 8 vCPUs (AMD EPYC).", "r²SCAN+rVV10 single point in our DFT code, 3 runs (122 atoms): 68 to 81 s each on 16 vCPUs (AMD EPYC).", "rev-vdW-DF2 and RPBE single points in our DFT code (122 atoms): 58 s on 8 vCPUs (AMD EPYC).", "HSE06 single point in our DFT code (122 atoms): 14 s on one H100.", "ωB97M-V single point in our DFT code (122 atoms): 21 s on one H100."]}